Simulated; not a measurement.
{"formula": "Rb2Ag2VTe4", "space_group": "C222", "property": "plasma frequency and Fermi velocity", "method": {"name": "r²SCAN+rVV10", "program": "The DFT code and BoltzTraP2 26.3.1", "known_error": "In our tests on 28 metals, its plasma frequencies missed the measured ones by 13% in the median and were mostly too high, most of all in the magnets Fe and FeSn, at 1.7 and 2.6 times the measured."}, "notes": ["BoltzTraP2 interpolated the bands from 320 irreducible k-points. The sums over the Fermi surface are at 300 K, without spin–orbit coupling. The plasma frequency is Drude's, unscreened. All electrons are taken to have one mean free path λ, which isn't calculated. Correlations that make electrons heavier are left out.", "These are the figures of the magnetic order that is given, and can change much with that order.", "The remaining notes are on the crystal's structure and ground state.", "r²SCAN+rVV10 can give a metal moments that are too large, or that the real one lacks, and can choose the wrong order."], "caution": "Some of these results are doubtful; see the notes after them.", "values": {"plasma_frequency_eV": 0.92, "rms_fermi_velocity_1e5_m_per_s": 2.03, "resistivity_times_mean_free_path_1e-16_ohm_m2": 122, "lowest_plasma_frequency_eV": 0.51, "highest_plasma_frequency_eV": 1.15, "resistivity_times_mean_free_path_along_best_axis_1e-16_ohm_m2": 78.7, "resistivity_times_mean_free_path_along_worst_axis_1e-16_ohm_m2": 317, "spin_polarisation_of_current_percent": 100}, "structure": {"cell": {"a": 6.487, "b": 14.288, "c": 6.437}, "sites": [["Rb", "4k", 0.25, 0.25, 0.2639], ["Ag", "2a", 0, 0, 0], ["Ag", "2c", 0.5, 0, 0.5], ["V", "2b", 0, 0.5, 0], ["Te", "8l", 0.2296, 0.3911, 0.7718]], "relaxed_in": "r²SCAN+rVV10", "starting_structure": "a calculated one, made by putting other elements into a structure from the Materials Project or the Crystallography Open Database and relaxing it with the learned potential PET-OMat"}, "ground_state": {"method": "r²SCAN+rVV10", "program": "dft", "energy_above_hull_meV_per_atom": 36, "magnetic_order": "ferromagnetic", "kind_of_order_is_decided_in_this_method": false}, "notes_on_the_results": {"notes": ["The plasma frequency is 1.15 eV along a, 0.97 along c and 0.51 along b, with a root mean square of 0.92.", "The resistivity times λ is 78.7 × 10⁻¹⁶ Ω m² along a, 116 along c and 317 along b, with a harmonic mean of 122.", "The mean plasma frequency is 0.92 eV for the majority spin and 0.00 eV for the minority spin, which add in squares. In these sums the two spins have 0.26 and 0.00 states per eV and atom. With one relaxation time, the current's spin polarisation is 100%, in favour of the majority spin.", "In this method it has few carriers, whose number rests on a slight overlap of the bands, so these figures are only rough.", "The remaining notes are on the crystal's structure and ground state.", "The magnetic order is undecided, since the lowest states are too close to rank with confidence."]}, "run_times": {"this_property": ["r²SCAN+rVV10 single point with band energies, 5 runs (9 atoms, 288 k-points, spin-polarised): from 24 s (bands at 58 k-points) to 72 s (bands at 320 k-points) on 16 vCPUs, summing to 4.2 min.", "BoltzTraP2, band interpolation and Boltzmann transport, 3 runs (9 atoms): from 2 s (5 bands, 58 irreducible k-points) to 3 s (4 bands, 320 irreducible k-points) on 4 vCPUs (AMD EPYC), summing to 7 s.", "Together these used 68 vCPU-minutes."]}}